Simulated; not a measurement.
{"formula": "TiSe2", "space_group": "P-3m1", "property": "relaxed structure and ground state", "method": {"name": "B3LYP", "program": "dft", "in_general": "The crystal is relaxed with density functional theory in a plane-wave PAW code, using B3LYP, a hybrid functional that was fitted to molecules, with a fifth of exact exchange, with spin. DFT starts from a learned potential's guess (PET-MAD or PET-OMat) where that lies near the starting structure, and from the starting structure too where the guess goes far. A few collinear magnetic orders are tried wherever a moment survives, and the relaxation keeps the starting symmetry unless such an order lowers it. All this is at 0 K, for perfectly ordered crystals, without zero-point energy, spin–orbit coupling, a Hubbard U or long-range dispersion forces. Here r²SCAN relaxes each crystal first and searches its magnetic orders. B3LYP then relaxes it again on a coarser k-mesh, and its energy is corrected to the usual mesh by the change that r²SCAN shows between the two. In HSE06, where we tested it, that leaves an error of about 2 meV per atom in an insulator, and up to 20 in a metal. Where both functionals give a crystal no moments and a gap of over 0.15 eV, and r²SCAN shows that the coarser mesh displaces its structure, that is corrected in the same way."}, "caution": "Some of these results are doubtful; see the notes after them.", "values": {"volume_Å3_per_atom": 34.17, "density_g_per_cm3": 3.33, "band_gap_eV": 0.72, "least_direct_gap_eV": 0.9, "magnetic_order": "none"}, "structure": {"cell": {"a": 3.628, "c": 8.991}, "sites": [["Ti", "1a", 0, 0, 0], ["Se", "2d", "1/3", "2/3", 0.1671]], "relaxed_in": "B3LYP", "starting_structure": "a measured one from the Crystallography Open Database", "before_relaxation": {"space_group": "P-3m1", "cell": {"a": 3.548, "c": 5.998}, "sites": [["Ti", "1a", 0, 0, 0], ["Se", "2d", "1/3", "2/3", 0.25]]}}, "measured": ["Measured at an unlisted temperature: a = 3.548 Å and c = 5.998 Å (Angewandte Chemie (German Edition) 60, 68, 1948; COD 1537860). The relaxed volume is 56.7% larger. In the measured cell, the relaxed fractional coordinates put every atom within 0.50 Å of its measured place."], "notes_on_the_results": {"notes": ["Relaxed TiSe₂: space group P-3m1, 3 atoms in the primitive cell, 34.17 Å³ per atom, 3.33 g/cm³", "Neighbours: Ti has 6 Se at 2.58 Å [TiSe₆ octahedron]. Se has 3 Ti at 2.58 Å. The shortest Ti–Ti distance is 3.63 Å.", "The strongest bonds, judged by their lengths, form layers, and the shortest contact between those is Se–Se at 6.34 Å.", "Formation energy: −1.292 eV per atom, from hcp Ti (space group P6_3/mmc) and trigonal Se (space group P3_121).", "Magnetism: no moments. No lower state with moments came from a search in r²SCAN, or from a start with high spins in B3LYP.", "B3LYP began from r²SCAN's result, and ran on a coarser k-mesh. r²SCAN makes this crystal a metal, unlike B3LYP, so it can't correct the energy for that mesh, which may leave it off by up to about 20 meV per atom.", "r²SCAN had relaxed the crystal to 23.12 Å³ per atom.", "Band gap (B3LYP): 0.72 eV, indirect, from A to L. The least direct gap is 0.90 eV, at A. On this structure r²SCAN has no gap."], "on_the_method": {"caveats": ["Its layers, chains or molecules are all but unbound in this functional, so its volume probably depends on where the relaxation stopped."]}}, "run_times": {"this_calculation": ["r²SCAN single point, 6 runs (3 atoms): from 3 s (243 k-points) to 13 s (576 k-points, spin-polarised, light settings) on 4 vCPUs, summing to 47 s.", "r²SCAN relaxation (3 atoms, 648 k-points, 7 steps): 20 s on 4 vCPUs (AMD EPYC).", "r²SCAN relaxation (3 atoms, 3,600 k-points, 6 steps): 50 s on 16 vCPUs (AMD EPYC).", "B3LYP single point, 6 runs (3 atoms): from 7 s (144 k-points) to 3.6 min (375 k-points, spin-polarised) on 16 vCPUs (AMD EPYC), summing to 7.5 min.", "PBEsol+U single point (3 atoms, 48 k-points, spin-polarised): 3 s on 4 vCPUs (AMD EPYC).", "B3LYP relaxation, 2 runs (3 atoms): 45 s (243 k-points, 2 steps) and 9.6 min (375 k-points, 20 steps) on 16 vCPUs (AMD EPYC).", "r²SCAN single point with band energies, 2 runs (3 atoms, 605 k-points): 5 s (bands at 8 k-points) and 9 s (bands at 202 k-points) on 4 vCPUs (AMD EPYC).", "r²SCAN single point with band energies (3 atoms, 605 k-points, bands at 846 k-points): 9 s on 16 vCPUs (Intel Xeon).", "B3LYP single point with band energies, 4 runs (3 atoms, 144 k-points): from 13 s (bands at 2 k-points) to 29 s (bands at 6 k-points) on 16 vCPUs, summing to 78 s.", "Together these used 5.5 vCPU-hours."]}}